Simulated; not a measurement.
{"formula": "Nb(O2)F5", "space_group": "Imm2", "property": "Bader charges", "method": {"name": "r²SCAN+rVV10, with Bader's analysis of the density", "program": "our DFT code", "known_error": "In our tests on over 100 crystals, our DFT code's and VASP's mean charges of an element differed by 0.01 e in the median, and by about 0.3 e at most, in perchlorates, where our DFT code's match a calculation with all the electrons."}, "notes": ["Sites are numbered by element in the order of the structure's list, and are given only where an element's atoms differ by 0.05 e or more.", "A Bader charge is not an oxidation state: in a salt it's usually smaller, and in an alloy it also counts how the atoms share the space.", "Our own script averages the atoms' charges, and gives any maximum of the density on a bond between two like atoms of a non-metal or metalloid to those atoms.", "The remaining notes are on the crystal's structure and ground state.", "Where the moments lie on non-metals, the gap in r²SCAN+rVV10 can be far narrower than a hybrid functional's.", "r²SCAN+rVV10 can choose the wrong magnetic order, or give one to a crystal that really has none."], "structure": {"cell": {"a": 7.069, "b": 8.04, "c": 4.24}, "sites": [["Nb", "2a", 0, 0, 0], ["O", "2b", 0, 0.5, 0.073], ["O", "2b", 0, 0.5, 0.7883], ["F", "2a", 0, 0, 0.4474], ["F", "8e", 0.1815, 0.1598, 0.9106]], "relaxed_in": "r²SCAN+rVV10", "starting_structure": "a calculated one from the Alexandria database"}, "values": {"mean_charges_e": {"Nb": 3.12, "O": 0.0, "F": -0.62}, "charges_of_unlike_sites_e": {"F1": -0.68, "F2": -0.61}, "mean_basin_volumes_Å3": {"Nb": 9.2, "O": 15.3, "F": 15.6}}, "ground_state": {"method": "r²SCAN+rVV10", "program": "our DFT code", "energy_above_hull_meV_per_atom": 67, "magnetic_order": "antiferromagnetic"}, "notes_on_the_results": {"notes": ["The basins leave out 2% of the cell, where the density is under 0.001 electrons per bohr³."]}, "run_times": {"this_property": ["Our DFT code, r²SCAN+rVV10 single point with Bader charges (16 atoms, 180 k-points, spin-polarised): 26 s on 16 vCPUs (AMD EPYC)."]}}